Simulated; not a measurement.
{"formula": "Sr3Mg2In", "space_group": "P-3m1", "property": "orbital make-up of the electronic states", "method": {"name": "r²SCAN, with Löwdin's projections of the states", "program": "our DFT code", "known_error": "In our tests on 61 crystals, our DFT code and VASP agreed within 0.05 eV on a centre and 1 point on a share nine times in ten, but another choice of orbitals often changes a share by 10 to 60% of itself, and typically moves a centre by 0.1 eV, or by 0.3 for an early metal's d and 0.7 for a metal's p."}, "notes": ["Our DFT code projects the states on free atoms' orbitals, made orthogonal by Löwdin's method, and our own script averages over energy, so counts and shares are approximate.", "A shell's centre is the mean energy of the middle 80% of its filled states, over all its element's atoms, and its marks are the means around their 10% and 90% points. Its count includes its share of the bonds, so a formally empty shell has one too.", "Energies are from the Fermi level, and states are counted down to −17 eV. A shell may have gaps between its marks, so its centre is a mean and needn't be a level. Weight in a distant band can pull a mark far out, and the centre too.", "Densities of states are of both spins, and are converged to about 5%, except beside narrow peaks and in dips. Those at the Fermi level are averaged over about 0.1 eV, so beside a steep edge they take in its tail.", "The rest of the states lies in shells that aren't named, such as most elements' outer s, or in no orbital, as between the atoms. Most metals' empty p shells aren't projected on, so their neighbours' counts and shares take in part of that weight.", "The empty d shell of Sr is projected on for the shares, and not for the counts.", "The d shell of Sr is wide enough to take in part of the neighbours' states, so its weight at the Fermi level can be too high.", "These states are calculated without spin–orbit coupling, which would split In 5p."], "values": {"filled_shells": {"In 5s": {"electrons_per_atom": 1.7, "centre_eV": -5.05, "lower_mark_eV": -5.6, "upper_mark_eV": -2.8}, "In 5p": {"electrons_per_atom": 3.5, "centre_eV": -1.01, "lower_mark_eV": -2.7, "upper_mark_eV": -0.3}}, "states_at_the_fermi_level_per_eV_per_atom": 0.65, "mean_states_per_eV_per_atom_in_ranges_from_the_fermi_level": {"−1.5 to 0 eV": 0.68, "−0.3 to 0 eV": 0.6, "0 to 0.3 eV": 0.74, "0 to 1.5 eV": 0.6}, "shares_at_the_fermi_level_percent": {"Sr 4d": 55, "In 5p": 17, "In 5s": 1, "the rest": 27}, "states_at_the_fermi_level_per_eV_per_atom_of_its_element": {"Sr 4d": 0.72, "In 5s": 0.027, "In 5p": 0.65}}, "structure": {"cell": {"a": 5.836, "c": 14.35}, "sites": [["Sr", "2c", 0, 0, 0.2441], ["Sr", "2d", "1/3", "2/3", 0.0829], ["Sr", "2d", "1/3", "2/3", 0.5893], ["Mg", "1a", 0, 0, 0], ["Mg", "1b", 0, 0, 0.5], ["Mg", "2d", "1/3", "2/3", 0.3356], ["In", "2d", "1/3", "2/3", 0.8341]], "relaxed_in": "r²SCAN", "starting_structure": "a calculated one from the Alexandria database"}, "ground_state": {"method": "r²SCAN", "program": "our DFT code", "energy_above_hull_meV_per_atom": 46, "magnetic_order": "none"}, "notes_on_the_results": {"notes": ["Within 1.5 eV of the Fermi level the density of states, per eV and atom and averaged over about 0.1 eV, is highest (1.09) at −0.80 eV. It stays above half of that from −1.08 to +0.28 eV. Within 1.5 eV of the Fermi level it is lowest (0.34) at the lower end of that range."]}, "run_times": {"this_property": ["Our DFT code, r²SCAN single point with density of states, 2 runs (12 atoms, 147 k-points, 845-point k-mesh for the density of states): 22 to 24 s each on 16 vCPUs (AMD EPYC).", "Of these, the runs added for the analysis of the shells (methods run: r²SCAN) used 6.4 vCPU-minutes.", "Of these, the runs added for the analysis of the Fermi level (methods run: r²SCAN) used 5.9 vCPU-minutes.", "A calculation may also rest on runs that weren't added for it."]}}